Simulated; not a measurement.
{"formula": "RbCo2PdBr8", "space_group": "P-1", "property": "effective masses", "method": {"name": "r²SCAN+U+rVV10 without spin–orbit coupling or phonons, as the bare bands' conductivity masses, averaged over each edge's carriers at 300 K", "program": "The DFT code and BoltzTraP2 26.3.1"}, "notes": ["A carrier's mass is the harmonic mean over directions.", "The distance to the next band is the least at one k-point, among the states within 0.1 eV of the edge.", "A density-of-states mass is that of one band with both spins which would hold as many carriers.", "The moments are held in their order, which a real crystal may have lost at 300 K. Another order, even of nearly the same energy, can halve or double a heavy mass.", "These masses can depend strongly on the U, and with the same U two codes differed by a quarter in one of our tests. Real carriers in such a crystal may hop as small polarons, which are left out.", "Coordinates of k are in the reciprocal axes of the conventional cell.", "The remaining notes are on the crystal's structure and ground state.", "r²SCAN+U+rVV10 can choose the wrong magnetic order, or give one to a crystal that really has none."], "caution": "Some of these results are doubtful; see the notes after them.", "values": {"electron_mass_mₑ": 7.6, "electron_masses_by_direction_mₑ": {"at 6° from a": 3.3, "at 14° from the normal to the ac plane": 18, "at 14° from [1−1−1]": 24}, "electron_density_of_states_mass_mₑ": 5.2, "effective_density_of_conduction_states_at_300_K_per_cm3": 3e+20, "conduction_bottom_at": "near k = (0.44, 0.32, −0.23)", "distance_to_the_next_conduction_band_of_its_spin_eV": 1.93, "distance_to_the_conduction_bottom_of_the_other_spin_eV": 0.23, "hole_mass_mₑ": 2.0, "hole_masses_by_direction_mₑ": {"at 16° from [1−1−1]": 1.1, "at 29° from b": 2.4, "at 21° from [1−11]": 5.7}, "hole_density_of_states_mass_mₑ": 1.4, "effective_density_of_valence_states_at_300_K_per_cm3": 4.1e+19, "valence_top_at": "zone-boundary point k = (0, 0, 0.5)", "distance_to_the_next_valence_band_of_its_spin_eV": 0.41, "distance_to_the_valence_top_of_the_other_spin_eV": 0.37}, "structure": {"cell": {"a": 6.423, "b": 6.448, "c": 10.018, "alpha": 72.07, "beta": 74.22, "gamma": 61.82}, "sites": [["Rb", "1a", 0, 0, 0], ["Co", "2i", 0.2465, 0.2301, 0.2712], ["Pd", "1h", 0.5, 0.5, 0.5], ["Br", "2i", 0.1345, 0.786, 0.6655], ["Br", "2i", 0.2215, 0.5721, 0.3418], ["Br", "2i", 0.3285, 0.3202, 0.0226], ["Br", "2i", 0.42, 0.1503, 0.6535]], "relaxed_in": "r²SCAN+U+rVV10 (U = 2.3 eV on Co)", "starting_structure": "a calculated one from the Alexandria database"}, "ground_state": {"method": "r²SCAN+U+rVV10", "program": "dft", "energy_above_hull_meV_per_atom": 92, "magnetic_order": "ferrimagnetic"}, "notes_on_the_results": {"notes": ["The gap of these bands, 0.29 eV, is well under HSE06's, 1.01, but HSE06 can overstate the gaps of such compounds, so either may be the nearer.", "The real crystal may be a metal, without these band edges.", "The remaining notes are on the crystal's structure and ground state.", "The crystal's relaxation began in space group R-3 with 12 atoms in the primitive cell, and didn't keep that symmetry.", "The crystal has moments on Pd, which has no U, and in our tests on such compounds so narrow a gap in r²SCAN+U+rVV10 was typically a seventh of HSE06's."], "on_the_method": {"known_error": "We have no test on magnets or on bands as narrow as its electrons', whose masses depend strongly on the functional and the U, and whose real carriers often hop as small polarons."}}, "run_times": {"this_property": ["r²SCAN+U+rVV10 single point with band energies, 6 runs (12 atoms, 126 k-points, spin-polarised): from 18 s (bands at 1 k-point) to 56 s (bands at 320 k-points) on 16 vCPUs (Intel Xeon), summing to 4.0 min.", "BoltzTraP2, band interpolation and Boltzmann transport (12 atoms, 6 bands, 610 irreducible k-points): 11 s on 4 vCPUs (Intel Xeon).", "Together these used 65 vCPU-minutes."]}}